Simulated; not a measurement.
{"formula": "Sr3Pd2O5", "space_group": "Immm", "property": "Bader charges", "method": {"name": "r²SCAN, with Bader's analysis of the density", "program": "our DFT code", "known_error": "In our tests on over 100 crystals, our DFT code's and VASP's mean charges of an element differed by 0.01 e in the median, and by about 0.3 e at most, in perchlorates, where our DFT code's match a calculation with all the electrons."}, "notes": ["Sites are numbered by element in the order of the structure's list, and are given only where an element's atoms differ by 0.05 e or more.", "A Bader charge is not an oxidation state: in a salt it's usually smaller, and in an alloy it also counts how the atoms share the space.", "Our own script averages the atoms' charges, and gives any maximum of the density on a bond between two like atoms of a non-metal or metalloid to those atoms.", "Electrons between the atoms, as in an electride, count as an atom's unless the density has a maximum there."], "caution": "The crystal's structure or ground state is in some doubt; see the notes after the results.", "structure": {"cell": {"a": 3.502, "b": 4.02, "c": 20.853}, "sites": [["Sr", "2a", 0, 0, 0], ["Sr", "4i", 0, 0, 0.1858], ["Pd", "4i", 0, 0, 0.4013], ["O", "2c", 0.5, 0.5, 0], ["O", "4i", 0, 0, 0.3043], ["O", "4j", 0.5, 0, 0.0951]], "relaxed_in": "r²SCAN", "starting_structure": "a calculated one, made by putting other elements into a structure from the Materials Project or the Crystallography Open Database and relaxing it with the learned potential PET-OMat"}, "values": {"mean_charges_e": {"Sr": 1.57, "Pd": 0.75, "O": -1.24}, "charges_of_unlike_sites_e": {"O1": -1.22, "O2": -1.29, "O3": -1.21}, "mean_basin_volumes_Å3": {"Sr": 16.1, "Pd": 16.4, "O": 13.2}}, "ground_state": {"method": "r²SCAN", "program": "our DFT code", "energy_above_hull_meV_per_atom": 29, "magnetic_order": "none"}, "notes_on_the_results": {"notes": ["The remaining notes are on the crystal's structure and ground state.", "The ground state's bands, in r²SCAN, touch or overlap only slightly, and that functional can close a real gap."]}, "run_times": {"this_property": ["Our DFT code, r²SCAN single point with Bader charges (10 atoms, 675 k-points): 28 s on 4 vCPUs (AMD EPYC)."]}}